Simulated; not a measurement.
{"formula": "NiS", "space_group": "P6_3/mmc", "property": "the elastic constants, and the bulk, shear and Young's moduli", "method": {"name": "small strains, starting from the crystal as relaxed in AM05", "program": "VASP 6.6.1", "run_in": "AM05", "as_run": ["VASP strained the relaxed crystal, in AM05."], "in_general": "The cell is strained slightly along each independent direction, its atoms are relaxed, and the elastic constants are read from the stresses, in the ground state's own method and magnetic order. The moduli are Hill's means for a dense polycrystal at 0 K. They say how a perfect crystal gives at first, and nothing of when it yields or breaks. Our DFT code, VASP or ABINIT gives the forces and stresses, and our own scripts fit the constants to them. Outside our DFT code they also relax the atoms, and they correct VASP's stress for its cutoff."}, "notes": ["VASP strained the relaxed crystal, in AM05."], "caution": "Some of these results are doubtful; see the notes after them.", "structure": {"cell": {"a": 3.403, "c": 5.064}, "sites": [["Ni", "2a", 0, 0, 0], ["S", "2c", "1/3", "2/3", 0.25]], "relaxed_in": "AM05", "starting_structure": "a measured one from the Crystallography Open Database"}, "values": {"bulk_modulus_in_GPa": 158, "shear_modulus_in_GPa": 23, "Young's_modulus_in_GPa": 67}, "notes_on_the_results": {"notes": ["Elastic constants in GPa (atoms relaxed under strains of about 2%, x along a and y in the plane of a and b): C₁₁ = 205, C₁₂ = 157, C₁₃ = 114, C₃₃ = 246, C₄₄ = 12.3.", "A polycrystal, by Hill's mean: bulk modulus 158 GPa, shear modulus 23.4 GPa, Young's modulus 66.9 GPa, Poisson's ratio 0.43. The crystal is so anisotropic that the mean is only a rough guide, since Reuss's and Voigt's bounds put the shear modulus between 19.1 and 27.7 GPa."]}, "run_times": {"this_calculation": ["The learned potential PET-OMat, finite-difference Hessian to precondition DFT's relaxation, 4 runs (4 atoms): 1 to 11 s each on 4 vCPUs (AMD EPYC), summing to 24 s.", "VASP, AM05 relaxation in a fixed cell for the elastic constants, 4 runs (4 atoms, 7,260 k-points): from 63 s (1 step) to 18 min (2 steps) on 16 vCPUs, summing to 31 min.", "Together these used 8.4 vCPU-hours."]}}